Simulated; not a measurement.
{"formula": "FePt2", "space_group": "C2/m", "property": "magnetic ground state among collinear orders", "method": {"name": "r²SCAN", "program": "dft", "known_error": "On metals of V to Ni other than oxides and halides in our tests, it told rightly whether a magnet has a net moment or is an antiferromagnet in 82 of 96, made strong magnets' net moments 14% too large on average, and gave moments to 13 of 22 that have no magnetic order. Its competing phases and elements may have used any of our builds. Put on one zero, their energies agreed within 0.13 meV per atom in nine of ten, but about one magnetic run in fifty ended in another state."}, "notes": ["The moments are spins alone, and a site's is that within a sphere whose radius is about 0.4 of its atom's shortest bond.", "A label such as Pt1 counts that element's sites, in the structure's order.", "The values with spin–orbit coupling rest on a further run, with no atom moved and the spins started along c. All the others leave it out.", "Moments that are too large can reverse the polarisation's sign, as they do in iron.", "r²SCAN puts the magnetic metals Cr, Fe and Co too low in energy beside many of their compounds, so one that has been made can seem unstable, most of all where that element is among its competing phases.", "In our tests r²SCAN made most magnetic metals' net moments too large, a few by over half. A weak moment can be several times too large, and even a large one may not be real."], "caution": "Some of these results are doubtful; see the notes after them.", "structure": {"cell": {"a": 9.098, "b": 2.738, "c": 7.78, "beta": 116.09}, "sites": [["Fe", "4i", 0.1664, 0, 0.0961], ["Pt", "4i", 0.1698, 0, 0.5875], ["Pt", "4i", 0.4825, 0, 0.2208]], "relaxed_in": "r²SCAN", "starting_structure": "a calculated one from the Alexandria database"}, "values": {"magnetic_order": "ferromagnetic", "kind_of_order_is_decided_in_this_method": false, "net_moment_μB_per_formula_unit": 3.89, "magnetisation_T": 1.04, "site_moments_μB": {"Fe": 3.32, "Pt1": 0.28, "Pt2": 0.41}, "spin_polarisation_at_fermi_level_percent": -41, "with_spin_orbit": {"sizes_of_spin_moments_μB": {"Fe": 3.31, "Pt": {"from": 0.27, "to": 0.39}}, "net_spin_moment_μB_per_formula_unit": 3.87}, "without_it_on_the_same_k_points": {"sizes_of_spin_moments_μB": {"Fe": 3.33, "Pt": {"from": 0.31, "to": 0.42}}, "net_spin_moment_μB_per_formula_unit": 3.94}, "list_of_orders": [{"order": "parallel spins", "energy_meV_per_magnetic_atom": 0}, {"order": "spins opposed in none of the Fe–Fe pairs at 2.72 Å, none at 2.74 Å, none at 2.90 Å and all at 5.94 Å", "energy_meV_per_magnetic_atom": 3.5}, {"order": "spins opposed in none of the Fe–Fe pairs at 2.72 Å, none at 2.74 Å, all at 2.90 Å and all at 5.94 Å", "energy_meV_per_magnetic_atom": 63}, {"order": "spins opposed in all of the Fe–Fe pairs at 2.72 Å, none at 2.74 Å, all at 2.90 Å and none at 5.94 Å", "energy_meV_per_magnetic_atom": 70}]}, "ground_state": {"method": "r²SCAN", "program": "dft", "energy_above_hull_meV_per_atom": 67}, "notes_on_the_results": {"notes": ["By their coarse meshes of k-points, the list's energies can be several meV off.", "The polarisation is averaged over about 0.1 eV, and is negative since it favours the minority spin.", "Another structure of this formula, one from Alexandria in space group I4/mmm, lies 63 meV per atom below the crystal.", "The magnetic order is undecided, since the lowest states are too close to rank with confidence. One of them has opposed spins and no net moment, and the values are for another.", "This is the lowest state found from 15 collinear starts. The list's distances and energies, per Fe, are from rougher runs with fewer k-points, on the structure relaxed from parallel spins. With the two compared states relaxed and with the full k-points, the best other state lies 0.2 meV per Fe higher. The list leaves out further states, from +77 up."]}}